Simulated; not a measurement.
{"material": "LaSc₀.₂₅Y₀.₇₅O₃/Ba₀.₅Pb₀.₅HfO₃ on Ba₀.₅Pb₀.₅HfO₃(001)", "family": "junctions of perovskite oxides", "design": {"substrate": "Ba0.5Pb0.5HfO3", "face": "001", "first": "LaSc0.25Y0.75O3", "second": "Ba0.5Pb0.5HfO3"}, "junction": "LaSc₀.₂₅Y₀.₇₅O₃/Ba₀.₅Pb₀.₅HfO₃ on Ba₀.₅Pb₀.₅HfO₃(001)", "structure": "perovskite", "substrate": "Ba₀.₅Pb₀.₅HfO₃", "face": "(001)", "method": {"program": "dft", "version": "0.2.0 for most permittivities and relaxations of superlattices", "settings": "PAW at 520 eV. Each layer is relaxed in r²SCAN as a strained bulk crystal. Its band edges are those of a dielectric-dependent hybrid, which is PBE0 with its share of exact exchange set once to the inverse of the layer's electronic permittivity in r²SCAN. r²SCAN adds the shifts from a finer k-mesh and from spin–orbit coupling. The potentials at the atoms of an r²SCAN superlattice line up the two layers, whose middles are held while the interfaces relax, and the barriers are the mean of its two interfaces'."}, "check_against_measurements": {"summary": "The barrier for holes was compared with five measured junctions (Schafranek et al., 2011; Treske et al., 2015; Baniecki et al., 2017; Kim et al., 2019; Hoffmann et al., 2026), which are too few for a verdict. Two of the five are photoemission values that their authors think 0.3 and 0.4 eV too small, and two more junctions were left out since laboratories disagree. Its mean error was 0.58 eV in a value, more than the measured values' mean size of 0.34 eV, and 0.43 eV in a change between two junctions, which beats predicting no change (0.73 eV) only through one of the five. Two barriers calculated as 1.1 eV were measured as 0.16 and 0.30 eV, and one calculated as −0.54 eV as 0.15 eV. HSE06, which hadn't been chosen beforehand, did better on the same five, with 0.37 eV in a value and 0.16 eV in a change. The barrier for electrons did worse than predicting no change, with a mean error of 1.2 eV on six junctions, whose values were derived from valence offsets and gaps, or from tunnelling fits that their authors call underestimates (Kim et al., 2017 and 2019; Cho et al., 2021). Alloys and the gaps are unchecked.", "properties": {"barrier for holes": {"bar": "missed, with too few cases, an error in a change of 0.43 eV, against a bar of 0.35 and 0.73 for predicting no change, and an error in a value of 0.58 eV, against a bar of 0.17", "least_change_taken_as_resolved": "0.75 eV"}}, "failed": {"barrier for electrons": "an error in a change of 0.83 eV, against a bar of 0.13 and 0.27 for predicting no change"}}, "warnings": "An alloy is one small ordered cell, the interfaces are undoped, and the atoms don't vibrate. Whether a layer could be grown, or would relax its strain, separate or take another structure, is untested. Each bulk layer keeps a centre of inversion, so a ferroelectric is calculated unpolarised. The superlattice's free planes can polarise. In five junctions with a titanate, barring their moves in the plane changed the r²SCAN line-up by up to 0.05 eV. Relaxed in the DFT code's r²SCAN, eleven alloys' lattice constants lay from 0.1% below to 0.8% above the interpolated ones, so an alloy's strains can be out by that much. Two B cations in equal amounts are in rock-salt order, whose gap may be far from a random alloy's. The layers share an AO plane at one interface and a BO₂ plane at the other, and the barriers are the mean of the two. Those planes leave no charge even where the cations' valences differ, so any electron gas is left out.", "definitions": "The barrier for electrons is the second layer's conduction edge less the first's, and that for holes is the first's valence edge less the second's. Of the four methods, the last is the result, and the only one that the check against measurements speaks of. The substrate only sets the lattice in the plane. Strain is positive under tension, against a lattice that in an alloy is interpolated linearly between calculated ones.", "barriers_from_the_first_layer_into_the_second_eV": {"r²SCAN": {"electrons": -0.818, "holes": 0.068}, "HSE06": {"electrons": -1.19, "holes": -0.186}, "dielectric-dependent hybrid": {"electrons": -1.271, "holes": -0.328}, "that hybrid with spin–orbit coupling": {"electrons": -1.865, "holes": -0.326}}, "calculated_alignment": "straddling (type I)", "layers": [{"material": "LaSc₀.₂₅Y₀.₇₅O₃", "is_an_ordered_model_of_an_alloy": true, "strains_along_the_cell_vectors_in_the_plane_percent": [-1.23, -1.23], "principal_strains_in_the_plane_percent": [-1.23, -1.23], "strain_along_the_growth_percent": 1.68, "mean_bonds_A": {"Sc–O": 2.135, "Y–O": 2.246}, "mean_B_O_B_angles_degrees": {"in the plane": 141.8, "across the plane": 140.5}, "electronic_permittivity_r2scan": 4.34, "share_of_exact_exchange": 0.23, "orbitals_of_the_edges_r2scan": {"valence": {"O 2p": 0.934, "Y 4p": 0.008, "La 5p": 0.023, "La 5d": 0.016, "La 4f": 0.009}, "conduction": {"O 2p": 0.024, "Sc 3d": 0.272, "Y 4d": 0.24, "La 5d": 0.099, "La 4f": 0.363}}, "gap_eV": {"r²SCAN": 4.748, "HSE06": 6.121, "dielectric-dependent hybrid": 6.673, "that hybrid with spin–orbit coupling": 6.676}, "structure_before_relaxing_A": {"symbols": ["O", "O", "O", "O", "O", "O", "O", "O", "O", "O", "O", "O", "Sc", "Y", "Y", "Y", "La", "La", "La", "La"], "cell": [[5.861, 0.0, 0.0], [0.0, 5.861, 0.0], [0.0, 0.0, 8.453552]], "positions": [[1.318725, 1.611775, -0.211363], [4.249225, 1.318725, 0.211363], [1.611775, 4.542275, -0.211363], [4.542275, 4.249225, 0.211363], [0.293017, 0.0, 2.113388], [2.637483, 2.9305, 2.113388], [1.318725, 1.611775, 4.438138], [4.249225, 1.318725, 4.015413], [1.611775, 4.542275, 4.438138], [4.542275, 4.249225, 4.015413], [-0.293017, 0.0, 6.340164], [3.223517, 2.9305, 6.340164], [0.0, 0.0, 0.0], [2.9305, 2.9305, 0.0], [0.0, 0.0, 4.226776], [2.9305, 2.9305, 4.226776], [2.9305, 0.0, 2.113388], [0.0, 2.9305, 2.113388], [2.9305, 0.0, 6.340164], [0.0, 2.9305, 6.340164]]}, "structure_after_relaxing_A": {"symbols": ["O", "O", "O", "O", "O", "O", "O", "O", "O", "O", "O", "O", "Sc", "Y", "Y", "Y", "La", "La", "La", "La"], "cell": [[5.861, 0.0, 0.0], [0.0, 5.861, 0.0], [0.037376, -0.04833, 8.5319]], "positions": [[1.160573, 1.668246, 8.025122], [4.172771, 1.136295, 0.514853], [1.725605, 4.676375, 8.017047], [4.737803, 4.144424, 0.506778], [0.713285, 0.270315, 2.056624], [2.223792, 3.212673, 2.126415], [1.166683, 1.756493, 4.901442], [4.094878, 1.120421, 3.621334], [1.803498, 4.692248, 4.910566], [4.731693, 4.056177, 3.630458], [5.185091, -0.318645, 6.475276], [3.674584, 2.599997, 6.405485], [-0.0, -0.0, 0.0], [2.9305, 2.9305, 0.0], [0.018688, -0.024165, 4.26595], [2.949188, 2.906335, 4.26595], [3.038496, -0.264734, 2.068189], [-0.074527, 2.645171, 2.05866], [2.85988, 0.216404, 6.463711], [0.111903, 3.167498, 6.47324]]}}, {"material": "Ba₀.₅Pb₀.₅HfO₃", "is_an_ordered_model_of_an_alloy": true, "strains_along_the_cell_vectors_in_the_plane_percent": [0.0, 0.0], "principal_strains_in_the_plane_percent": [0.0, 0.0], "strain_along_the_growth_percent": 0.48, "mean_bonds_A": {"Hf–O": 2.087}, "mean_B_O_B_angles_degrees": {"in the plane": 169.5, "across the plane": 165.3}, "electronic_permittivity_r2scan": 4.97, "share_of_exact_exchange": 0.201, "orbitals_of_the_edges_r2scan": {"valence": {"O 2p": 0.79, "Pb 6s": 0.201}, "conduction": {"O 2s": 0.02, "O 2p": 0.037, "Hf 5d": 0.765, "Pb 6p": 0.173}}, "gap_eV": {"r²SCAN": 3.998, "HSE06": 4.745, "dielectric-dependent hybrid": 5.075, "that hybrid with spin–orbit coupling": 4.485}, "structure_before_relaxing_A": {"symbols": ["O", "O", "O", "O", "O", "O", "O", "O", "O", "O", "O", "O", "Hf", "Hf", "Hf", "Hf", "Ba", "Pb", "Ba", "Pb"], "cell": [[5.861, 0.0, 0.0], [0.0, 5.861, 0.0], [0.0, 0.0, 8.288]], "positions": [[1.318725, 1.611775, -0.207218], [4.249225, 1.318725, 0.207218], [1.611775, 4.542275, -0.207218], [4.542275, 4.249225, 0.207218], [0.293025, 0.0, 2.072], [2.637475, 2.9305, 2.072], [1.318725, 1.611775, 4.351218], [4.249225, 1.318725, 3.936782], [1.611775, 4.542275, 4.351218], [4.542275, 4.249225, 3.936782], [-0.293025, 0.0, 6.216], [3.223525, 2.9305, 6.216], [0.0, 0.0, 0.0], [2.9305, 2.9305, 0.0], [0.0, 0.0, 4.144], [2.9305, 2.9305, 4.144], [2.9305, 0.0, 2.072], [0.0, 2.9305, 2.072], [2.9305, 0.0, 6.216], [0.0, 2.9305, 6.216]]}, "structure_after_relaxing_A": {"symbols": ["O", "O", "O", "O", "O", "O", "O", "O", "O", "O", "O", "O", "Hf", "Hf", "Hf", "Hf", "Ba", "Pb", "Ba", "Pb"], "cell": [[5.861, 0.0, 0.0], [0.0, 5.861, 0.0], [0.0, 0.0, 8.32805]], "positions": [[1.369817, 1.560698, 8.142281], [4.288241, 1.357711, 0.002124], [1.572759, 4.503289, 8.325926], [4.491183, 4.300302, 0.185769], [0.128019, 0.235033, 2.082012], [2.692966, 2.805257, 2.082012], [1.369817, 1.560698, 4.349794], [4.288241, 1.357711, 4.161901], [1.572759, 4.503289, 4.166149], [4.491183, 4.300302, 3.978256], [5.732981, -0.235033, 6.246037], [3.168034, 3.055743, 6.246037], [0.0, -0.0, 0.0], [2.9305, 2.9305, 0.0], [0.0, -0.0, 4.164025], [2.9305, 2.9305, 4.164025], [2.967177, -0.037215, 2.082012], [0.162294, 2.766347, 2.082012], [2.893823, 0.037215, 6.246037], [-0.162294, 3.094653, 6.246037]]}}], "superlattice": {"thicknesses_A": {"Ba₀.₅Pb₀.₅HfO₃": 22.9, "LaSc₀.₂₅Y₀.₇₅O₃": 27.7}, "atoms_held": [1, 3, 6, 8, 11, 14, 17, 20, 23, 26, 29, 31, 34, 36, 39, 42, 45, 48, 51, 53, 56, 59, 63, 66, 70, 73, 76, 79, 82, 85, 89, 92, 95, 98, 102, 105, 108, 111, 115, 118], "structure_before_relaxing_A": {"symbols": ["O", "O", "O", "O", "O", "O", "O", "O", "O", "O", "O", "O", "O", "O", "O", "O", "O", "O", "O", "O", "O", "O", "O", "O", "O", "O", "O", "O", "O", "O", "O", "O", "O", "Hf", "Hf", "Hf", "Hf", "Hf", "Hf", "Hf", "Hf", "Hf", "Hf", "Hf", "Ba", "Ba", "Ba", "Pb", "Pb", "Pb", "Ba", "Ba", "Pb", "Pb", "Pb", "O", "O", "O", "O", "O", "O", "O", "O", "O", "O", "O", "O", "O", "O", "O", "O", "O", "O", "O", "O", "O", "O", "O", "O", "O", "O", "O", "O", "O", "O", "O", "O", "O", "O", "O", "O", "O", "O", "O", "Sc", "Sc", "Sc", "Y", "Y", "Y", "Y", "Y", "Y", "Y", "Y", "Y", "Y", "La", "La", "La", "La", "La", "La", "La", "La", "La", "La", "La", "La", "La"], "cell": [[5.861, 0.0, 0.0], [0.0, 5.861, 0.0], [0.121472, -0.157072, 50.630813]], "positions": [[1.491289, 1.403626, 50.445044], [1.369817, 1.560698, 8.142281], [1.369817, 1.560698, 16.470331], [4.288241, 1.357711, 8.330174], [4.288241, 1.357711, 16.658224], [1.694231, 4.346216, 50.628689], [1.572759, 4.503289, 8.325926], [1.572759, 4.503289, 16.653976], [4.491183, 4.300302, 8.513819], [4.491183, 4.300302, 16.841869], [0.128019, 0.235033, 2.082012], [0.128019, 0.235033, 10.410062], [0.128019, 0.235033, 18.738112], [2.692966, 2.805257, 2.082012], [2.692966, 2.805257, 10.410062], [2.692966, 2.805257, 18.738112], [1.369817, 1.560698, 4.349794], [1.369817, 1.560698, 12.677844], [1.369817, 1.560698, 21.005894], [4.288241, 1.357711, 4.161901], [4.288241, 1.357711, 12.489951], [4.288241, 1.357711, 20.818001], [1.572759, 4.503289, 4.166149], [1.572759, 4.503289, 12.494199], [1.572759, 4.503289, 20.822249], [4.491183, 4.300302, 3.978256], [4.491183, 4.300302, 12.306306], [4.491183, 4.300302, 20.634356], [5.732981, 5.625967, 6.246037], [5.732981, 5.625967, 14.574087], [3.168034, 3.055743, 6.246037], [3.168034, 3.055743, 14.574087], [3.168034, 3.055743, 22.902137], [-0.0, -0.0, 0.0], [5.861, -0.0, 8.32805], [5.861, -0.0, 16.6561], [2.9305, 2.9305, 8.32805], [2.9305, 2.9305, 16.6561], [5.861, -0.0, 4.164025], [5.861, -0.0, 12.492075], [5.861, -0.0, 20.820125], [2.9305, 2.9305, 4.164025], [2.9305, 2.9305, 12.492075], [2.9305, 2.9305, 20.820125], [2.967177, 5.823785, 2.082012], [2.967177, 5.823785, 10.410062], [2.967177, -0.037215, 18.738112], [0.162294, 2.766347, 2.082012], [0.162294, 2.766347, 10.410062], [0.162294, 2.766347, 18.738112], [2.893823, 0.037215, 6.246037], [2.893823, 0.037215, 14.574087], [5.698706, 3.094653, 6.246037], [5.698706, 3.094653, 14.574087], [5.698706, 3.094653, 22.902137], [1.132541, 1.704494, 24.528334], [1.169917, 1.656164, 33.060234], [1.207293, 1.607834, 41.592134], [4.182115, 1.124213, 25.549965], [4.219491, 1.075883, 34.081865], [4.256867, 1.027553, 42.613766], [4.172771, 1.136295, 0.514853], [1.697573, 4.712623, 24.520259], [1.734949, 4.664293, 33.052159], [1.772325, 4.615963, 41.584059], [4.747147, 4.132342, 25.54189], [4.784523, 4.084012, 34.07379], [4.821899, 4.035682, 42.60569], [4.737803, 4.144424, 0.506778], [0.722629, 0.258233, 27.091736], [0.760005, 0.209903, 35.623636], [0.797381, 0.161573, 44.155536], [2.233136, 3.200591, 27.161527], [2.270512, 3.152261, 35.693428], [2.307888, 3.103931, 44.225328], [1.176027, 1.744411, 29.936554], [1.213403, 1.696081, 38.468454], [1.250779, 1.647751, 47.000354], [4.104222, 1.108339, 28.656446], [4.141598, 1.060009, 37.188346], [4.178974, 1.011679, 45.720246], [1.812842, 4.680166, 29.945678], [1.850218, 4.631836, 38.477578], [1.887594, 4.583506, 47.009478], [4.741037, 4.044095, 28.66557], [4.778413, 3.995765, 37.19747], [4.815789, 3.947435, 45.72937], [5.157059, 5.578603, 22.978488], [5.194435, 5.530273, 31.510388], [5.231811, 5.481943, 40.042288], [5.269187, 5.433613, 48.574189], [3.683928, 2.587915, 31.440597], [3.721304, 2.539585, 39.972497], [3.75868, 2.491255, 48.504397], [5.870344, -0.012082, 25.035112], [5.90772, -0.060412, 33.567012], [5.945096, -0.108742, 42.098912], [2.939844, 2.918418, 25.035112], [2.97722, 2.870088, 33.567012], [3.014596, 2.821758, 42.098912], [2.9305, 2.9305, -0.0], [5.889032, -0.036247, 29.301062], [5.926408, -0.084577, 37.832962], [5.963784, -0.132907, 46.364862], [2.958532, 2.894253, 29.301062], [2.995908, 2.845923, 37.832962], [3.033284, 2.797593, 46.364862], [3.04784, 5.584184, 27.103301], [3.085216, 5.535854, 35.635201], [3.122592, 5.487524, 44.167101], [5.795817, 2.633089, 27.093772], [5.833193, 2.584759, 35.625672], [5.870569, 2.536429, 44.157572], [2.831848, 0.252652, 22.966923], [2.869224, 0.204322, 31.498823], [2.9066, 0.155992, 40.030723], [2.943976, 0.107662, 48.562624], [0.121247, 3.155416, 31.508352], [0.158623, 3.107086, 40.040252], [0.195999, 3.058756, 48.572152]]}, "structure_after_relaxing_A": {"symbols": ["O", "O", "O", "O", "O", "O", "O", "O", "O", "O", "O", "O", "O", "O", "O", "O", "O", "O", "O", "O", "O", "O", "O", "O", "O", "O", "O", "O", "O", "O", "O", "O", "O", "Hf", "Hf", "Hf", "Hf", "Hf", "Hf", "Hf", "Hf", "Hf", "Hf", "Hf", "Ba", "Ba", "Ba", "Pb", "Pb", "Pb", "Ba", "Ba", "Pb", "Pb", "Pb", "O", "O", "O", "O", "O", "O", "O", "O", "O", "O", "O", "O", "O", "O", "O", "O", "O", "O", "O", "O", "O", "O", "O", "O", "O", "O", "O", "O", "O", "O", "O", "O", "O", "O", "O", "O", "O", "O", "O", "Sc", "Sc", "Sc", "Y", "Y", "Y", "Y", "Y", "Y", "Y", "Y", "Y", "Y", "La", "La", "La", "La", "La", "La", "La", "La", "La", "La", "La", "La", "La"], "cell": [[5.861, 0.0, 0.0], [0.0, 5.861, 0.0], [0.121472, -0.157072, 50.630813]], "positions": [[1.297821, 1.445058, 50.096593], [1.369817, 1.560698, 8.142281], [1.507161, 1.433694, 16.505749], [4.288241, 1.357711, 8.330174], [4.444103, 1.511917, 16.781845], [1.77543, 4.523616, 50.096203], [1.572759, 4.503289, 8.325926], [1.497415, 4.431344, 16.594651], [4.491183, 4.300302, 8.513819], [4.385935, 4.416656, 16.784706], [0.213202, -0.138045, 2.057973], [0.128019, 0.235033, 10.410062], [0.154821, 0.122339, 18.761885], [2.623877, 2.964747, 2.149372], [2.692966, 2.805257, 10.410062], [2.885017, 2.935073, 18.753493], [1.489561, 1.4025, 4.359873], [1.369817, 1.560698, 12.677844], [1.605466, 1.349869, 21.064619], [4.331752, 1.392407, 4.110983], [4.288241, 1.357711, 12.489951], [4.514743, 1.588602, 20.539441], [1.44102, 4.378623, 4.326796], [1.572759, 4.503289, 12.494199], [1.492024, 4.433263, 21.095129], [4.430514, 4.334768, 3.99004], [4.491183, 4.300302, 12.306306], [4.237021, 4.579532, 20.831287], [5.68569, 5.634842, 6.250378], [5.732981, 5.625967, 14.574087], [3.191078, 3.047033, 6.263735], [3.168034, 3.055743, 14.574087], [3.308971, 2.615383, 22.845284], [-0.070807, 0.016885, -0.0691], [5.861, 0.0, 8.32805], [5.864975, -0.031717, 16.672338], [2.9305, 2.9305, 8.32805], [2.868936, 2.949681, 16.664877], [5.856048, 0.046984, 4.173653], [5.861, 0.0, 12.492075], [5.854691, -0.034451, 20.874072], [2.883054, 2.922487, 4.179207], [2.9305, 2.9305, 12.492075], [2.913588, 2.951251, 20.848335], [2.913182, 5.844419, 2.165902], [2.967177, 5.823785, 10.410062], [2.90831, -0.016786, 18.751438], [-0.007487, 3.195377, 2.195927], [0.162294, 2.766347, 10.410062], [-0.276801, 2.650727, 18.689236], [2.901502, 0.027247, 6.268299], [2.893823, 0.037215, 14.574087], [5.70008, 3.15307, 6.252372], [5.698706, 3.094653, 14.574087], [5.808488, 2.721144, 22.97835], [1.043915, 1.807083, 24.74395], [1.169917, 1.656164, 33.060234], [1.207597, 1.605485, 41.586988], [4.189395, 1.144156, 25.434534], [4.219491, 1.075883, 34.081865], [4.262422, 1.026441, 42.601737], [4.055249, 0.99182, 0.117608], [1.916121, 4.914676, 24.564679], [1.734949, 4.664293, 33.052159], [1.772343, 4.611314, 41.575539], [4.755918, 4.168809, 25.435799], [4.784523, 4.084012, 34.07379], [4.820451, 4.035093, 42.594059], [4.878211, 4.016679, 0.203995], [0.718115, 0.229537, 27.07241], [0.760005, 0.209903, 35.623636], [0.811423, 0.153969, 44.13096], [2.222761, 3.228756, 27.1398], [2.270512, 3.152261, 35.693428], [2.304102, 3.098373, 44.202452], [1.202649, 1.724753, 29.936814], [1.213403, 1.696081, 38.468454], [1.285797, 1.601138, 46.991947], [4.14195, 1.16202, 28.576725], [4.141598, 1.060009, 37.188346], [4.198886, 0.99841, 45.697027], [1.775914, 4.655139, 29.972159], [1.850218, 4.631836, 38.477578], [1.882343, 4.548598, 46.986246], [4.701385, 4.094359, 28.588101], [4.778413, 3.995765, 37.19747], [4.822403, 3.935717, 45.702944], [5.438502, 6.099686, 22.891362], [5.182635, 5.530751, 31.500056], [5.231811, 5.481943, 40.042288], [5.338238, 5.441688, 48.532793], [3.689793, 2.590806, 31.427554], [3.721304, 2.539585, 39.972497], [3.75703, 2.512971, 48.444307], [5.964231, -0.034064, 25.047959], [5.90772, -0.060412, 33.567012], [5.948217, -0.11237, 42.082148], [2.894833, 2.93273, 25.024018], [2.97722, 2.870088, 33.567012], [3.014795, 2.81848, 42.086631], [2.978086, 2.94318, -0.029678], [5.884763, -0.032205, 29.278119], [5.926408, -0.084577, 37.832962], [5.993218, -0.154445, 46.31207], [2.959842, 2.910557, 29.274733], [2.995908, 2.845923, 37.832962], [3.036533, 2.785227, 46.332647], [3.08089, 5.607236, 27.023488], [3.085216, 5.535854, 35.635201], [3.136813, 5.477614, 44.147759], [5.784293, 2.632141, 27.027939], [5.833193, 2.584759, 35.625672], [5.872537, 2.52657, 44.129938], [2.990967, 0.118815, 22.866126], [2.855809, 0.207469, 31.490318], [2.9066, 0.155992, 40.030723], [2.956683, 0.111445, 48.533497], [0.131936, 3.156921, 31.497623], [0.158623, 3.107086, 40.040252], [0.199966, 3.023732, 48.544045]]}}, "run_times": ["r²SCAN relaxation of a strained layer in the DFT code, 4 runs (20 atoms): 64 to 156 s each on 16 vCPUs (AMD EPYC, Intel Xeon).", "r²SCAN bands and permittivity of a strained layer in the DFT code, 2 runs (20 atoms): 160 to 286 s each on 16 vCPUs (Intel Xeon).", "r²SCAN, HSE06, dielectric-dependent hybrid and spin–orbit levels of a strained layer in the DFT code, 2 runs (20 atoms): 301 to 989 s each on 16 vCPUs (AMD EPYC, Intel Xeon).", "r²SCAN relaxation of the superlattice (120 atoms): 543 s on 16 vCPUs (Intel Xeon)."]}